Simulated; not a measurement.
{"fragment": "B2", "formula": "B2", "face": "Al₃Sc(111)", "about": "Part of a survey of atoms and small clusters of C, B, Si and P, some with N or O, which a precursor or co-reactant might leave in the thermal atomic layer deposition of Al3Sc on itself. The slab was cut from the crystal at rev-vdW-DF2's lattice (a = 4.094 Å), and is 7.3 Å thick, with its lowest 50% of atoms held and Al and Sc outermost. In rev-vdW-DF2 it had the lowest surface energy of 9 endings of 5 low-index faces that aren't polar, each in its smallest cell, at chemical potentials midway between those of the film's equilibria with its two neighbouring solids. In rev-vdW-DF2's tests of this slab with Cl, CO and an adatom, a finer k-mesh than the energies' moved an energy of adsorption by up to 0.03 eV (2.3%), a wider cell (where the site was the same) by 0.04 eV (2.8%), and more held layers by 0.11 eV (7.6%), where the percentages are of those energies' mean size.", "method": "Plane-wave PAW DFT. rev-vdW-DF2 made the structures and vibrations, from starts that learned potentials proposed, and r²SCAN+rVV10, optB88-vdW and RPBE are single points on those structures. optB88-vdW is close kin to rev-vdW-DF2, so their agreement shows little, and RPBE has no dispersion, so it binds large fragments too weakly. A star marks what is adsorbed. Each fragment is alone in its cell on a clean face, where a film that grows is crowded and rough. Energies are electronic, with no zero-point energy unless they say so. The slab is Al48Sc16, with its lowest 32 atoms held, in a cell of 1.16 nm² by 22.5 Å, with a dipole correction. Its k-mesh is 2×2 shifted for structures and 3×3 shifted for energies, which are extrapolated from a Gaussian smearing of 0.2 eV. Each energy had a search for lower electronic states. rev-vdW-DF2's also tested for a magnet, and the other methods have spin only where it found one. Free molecules and solids were relaxed in rev-vdW-DF2 too, in cells and meshes of their own, and each method has one cutoff for them and the slab. Atoms count as bonded within 1.22 times the sum of their covalent radii plus 0.1 Å, and hollows of different stacking aren't told apart. Wavenumbers are with the slab held still, so by the reduced mass the stretch of a bond to one of its atoms is too low, by up to about half where that atom is much the lighter.", "search": "The learned potential PET-MAD relaxed 40 starts, which were made by docking it at random sites. It then tried 16 changes to the lowest. Another learned potential relaxed 48 more starts. DFT relaxed 4 of the proposed structures. Its state came from none of those searches' starts, but from a second search or a saddle's descent.", "known_errors": ["Against 9 binding energies of H, O and small molecules on Ru, Rh and Ir, derived from measurements, the mean absolute error was 0.33 eV (29% of the mean size) in rev-vdW-DF2, 0.49 (43%) in r²SCAN+rVV10, 0.33 (29%) in optB88-vdW and 0.29 (25%) in RPBE. In rev-vdW-DF2, all of them were too strong. RPBE's error is mostly that of NH₃ and two alkanes, which it binds too weakly or not at all. In rev-vdW-DF2, 7 differences between them of over 0.2 eV (0.61 on average) were 25% off, and 100% had the right sign. So rev-vdW-DF2 missed our pass mark (0.2 eV and 25%, with differences under 50% off and 85% right in sign). Trends between faces are barely tested. No measured case had a halogen, a precursor or a large ligand, or was on Mo or a compound.", "No measured case had B, Si, P, a bare cluster or a C–C scission, and the error in an energy of formation grows with each atom.", "A random 75 early fragments were searched again, about three times as hard and from another seed. In rev-vdW-DF2 that found a state over 0.1 eV lower (3% of a mean formation energy) in 6 of them, by at most 0.8 eV. The larger ones among them had had about 50 to 65 starts on PET-MAD, where later ones have 112."], "formation_energy_eV": {"reaction": "2 BH3(g) → B2* + 3 H2(g)", "rev-vdW-DF2": -1.59, "r²SCAN+rVV10": -1.52, "optB88-vdW": -1.4, "RPBE": -1.08, "range": "0.51 eV, 36% of their mean size (0.19 eV without RPBE)", "signs": "agree"}, "formation_energy_per_atom_eV": {"rev-vdW-DF2": -0.79, "r²SCAN+rVV10": -0.76, "optB88-vdW": -0.7, "RPBE": -0.54}, "in_rev-vdW-DF2": {"bonded": "B to 3 Al and 3 Sc; B to 5 Al and 3 Sc", "bonds_to_the_slab_Å": {"B1–Al(s)": [2.19, 2.2, 2.21], "B1–Sc(s)": [2.54, 2.7, 2.7], "B2–Al(s)": [2.26, 2.26, 2.29, 2.63, 2.64], "B2–Sc(s)": [2.51, 2.66, 2.66]}, "own_bonds_Å": {"B1–B2": 1.68}, "bader_charge_e": -3.89, "bader_charges_e": {"B1": -1.97, "B2": -1.92}, "work_function_eV": {"clean": 4.43, "with_it": 4.43}, "d_band_centre_of_the_bonded_atoms_when_clean_eV": 1.94, "largest_move_of_a_slab_atom_Å": 1.56, "wavenumbers_cm-1": "325 337 368 422 502 844", "poses_and_their_eV_above_it_on_the_structures_mesh": [["B to 3 Al and 3 Sc; B to 5 Al and 3 Sc", 0.0], ["B to 3 Al and 1 Sc; B to 2 Al and 1 Sc", 0.73], ["B to 3 Al and 1 Sc; B to 2 Al and 1 Sc", 0.76], ["B to 3 Al; B to 2 Al and 1 Sc", 1.18]], "structure_Å": "B1 0.00 0.00 0.06; B2 -1.22 0.70 -0.86; Sc(s) 0.50 -0.29 -2.41; Sc(s) -2.07 -1.72 -0.16; Sc(s) 0.45 2.65 -0.16; Al(s) 0.74 -2.08 0.04; Al(s) -1.50 0.87 1.40; Al(s) 2.17 0.40 0.04; Al(s) -2.37 -0.26 -2.56; Al(s) -0.96 2.18 -2.56; Al(s) -2.38 2.94 -0.08; Al(s) -3.74 0.58 -0.08"}, "doubts": ["Some of these results are doubtful; see the notes after them."], "notes_on_the_results": {"doubts": ["It moves an atom of the slab by 1.56 Å, so it doesn't simply lie on the face as that was cut.", "It has an atom of B sunk below the slab's outer ones, and lies 0.73 eV in rev-vdW-DF2 under its lowest pose without that. Sites under a face weren't sought, so another face's or fragment's may have been missed."]}, "run_times": ["a search for a fragment's poses with the learned potential PET-MAD (66 atoms): 114 s on 16 vCPUs (AMD EPYC).", "relaxations with a learned potential, and not DFT (66 atoms): 5 s on one shared H100.", "rev-vdW-DF2 relaxation of a slab, 5 runs (64 to 66 atoms): 17 to 82 s each on 16 vCPUs (AMD EPYC, Intel Xeon).", "rev-vdW-DF2 single point on a slab, with a search for lower electronic states, 3 runs (64 to 66 atoms): 12 to 186 s each on 16 vCPUs (AMD EPYC, Intel Xeon).", "r²SCAN+rVV10 single point on a slab, with a search for lower electronic states, 2 runs (64 to 66 atoms): 63 to 69 s each on 16 vCPUs (AMD EPYC).", "optB88-vdW single point on a slab, with a search for lower electronic states, 2 runs (64 to 66 atoms): 29 to 70 s each on 16 vCPUs (AMD EPYC, Intel Xeon).", "RPBE single point on a slab, with a search for lower electronic states, 2 runs (64 to 66 atoms): 25 to 43 s each on 16 vCPUs (AMD EPYC, Intel Xeon).", "rev-vdW-DF2 force constants of an adsorbate by finite differences in the DFT code (66 atoms): 108 s on 16 vCPUs (AMD EPYC)."]}